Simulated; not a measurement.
{"formula": "Fe3Pd4Pt", "space_group": "Pmma", "property": "magnetocrystalline anisotropy and orbital moments", "method": {"name": "r²SCAN with spin–orbit coupling, in the projected form, by second variation, summed by tetrahedra, without the spins' canting", "program": "dft", "known_error": "On 20 ferromagnetic metals in our tests, given their measured structures and orders, it had the measured easy direction for 16 and the anisotropy constant within a factor of two for 10, but another order can reverse its sign. r²SCAN has no unique form for spins that can tilt. On 60 random magnets with small cells, in the DFT code but with smearing, older PAW data and coarser k-meshes, the spin–orbit part in its multicollinear form, which we trust less, differed from the projected form's by a median of 21%, and had the other sign for 6."}, "notes": ["The anisotropy field is 2K/M, the magnetic hardness is √(K/μ₀M²), and the bound on the energy product is for a coercivity as large as that field.", "The anisotropy is for 0 K, and includes the dipolar energy. We haven't tested the orbital moments against measurements.", "An element's sites are numbered as they come in the structure.", "The remaining notes are on the crystal's structure and ground state.", "r²SCAN puts the magnetic metals Cr, Fe and Co too low in energy beside many of their compounds, so one that has been made can seem unstable, most of all where that element is among its competing phases.", "r²SCAN can give a metal moments that are too large, or that the real one lacks, and can choose the wrong order."], "caution": "Some of these results are doubtful; see the notes after them.", "values": {"anisotropy_constant_MJ_per_m3": 0.14, "anisotropy_energy_meV_per_magnetic_atom": 0.032, "easy_axis": "b", "hard_axis": "c", "direction_is_clear_of_the_k_point_error": true, "anisotropy_field_T": 0.3, "magnetic_hardness_parameter": 0.36, "bound_on_the_energy_product_kJ_per_m3": 205, "spin_magnetisation_T": 1.16, "orbital_moments_μB": {"spins along b": {"Fe1": 0.05, "Fe2": 0.047, "Fe3": 0.068, "Pd1": 0.028, "Pd2": 0.026, "Pt": 0.104}, "spins along a": {"Fe1": 0.057, "Fe2": 0.061, "Fe3": 0.067, "Pd1": 0.022, "Pd2": 0.032, "Pt": 0.078}}}, "structure": {"cell": {"a": 8.82, "b": 5.447, "c": 4.704}, "sites": [["Fe", "2a", 0, 0, 0], ["Fe", "2e", 0.25, 0, 0.3267], ["Fe", "2f", 0.25, 0.5, 0.3199], ["Pd", "4h", 0, 0.2447, 0.5], ["Pd", "4k", 0.25, 0.2489, 0.8335], ["Pt", "2b", 0, 0.5, 0]], "relaxed_in": "r²SCAN", "starting_structure": "a calculated one from the Alexandria database"}, "ground_state": {"method": "r²SCAN", "program": "dft", "energy_above_hull_meV_per_atom": 58, "magnetic_order": "ferromagnetic"}, "notes_on_the_results": {"notes": ["Spin–orbit coupling is added to the collinear state by second variation. In r²SCAN the spin moments within atomic spheres are Fe1 3.31, Fe2 3.34, Fe3 3.39, Pd1 0.32, Pd2 0.37, Pt 0.34 μB. The magnetic atoms are taken to be those of Fe1, Fe2 and Fe3.", "The easiest direction is b. Spins along a cost 0.032 meV per magnetic atom more, and along c, the hardest, 0.780. The barrier between the first two is K = 0.138 MJ/m³, to within about 0.064 from the k-points and how they are summed.", "In meV per magnetic atom, the energy along a less that along b is made of +0.0372 from spin–orbit coupling in second variation with smearing, −0.0134 from removing the smearing and +0.0087 from the dipolar fields between the atoms (without a sample's shape). Half the change in each element's spin–orbit energy is Fe −0.0935, Pd +0.2877, Pt −0.1372. That splits what two elements cause together equally between them, and would add up to the first part if second order were exact.", "Orbital moments are means over a site's atoms, projected on orthogonalised (Löwdin) atomic orbitals, in second variation, and positive where parallel to the atom's spin.", "The elements' parts nearly cancel, so second variation may be far off a self-consistent result.", "The dipolar part is summed over the spin density of the run without spin–orbit coupling. It leaves out each atom's field on itself, taking an atom to be all the points that lie nearest to it. With touching spheres as the atoms, it would be +0.0082 meV per magnetic atom, in place of +0.0087.", "In its projected form, r²SCAN sees the spin density only along the direction that is being tested, so a tilt of the spins away from that direction has no exchange field. Symmetry lets the spins cant when they lie along some of these directions. The projected form leaves out the energy of that canting, which can exceed the whole anisotropy, and reverse its sign.", "The finest k-mesh has 5,184 points. The directions' energies are summed on it by tetrahedra, which have no smearing but converge more slowly with the k-mesh. The density, the spin and orbital moments and the elements' shares have a Gaussian smearing of 0.1 eV. The PAW data and the cutoff, of 627 eV, are the defaults of the DFT code."]}, "run_times": {"this_property": ["r²SCAN single point (16 atoms, 192 k-points, spin-polarised): 3.0 min on 8 vCPUs (Intel Xeon).", "NumPy and SciPy, dipolar sum over the spin density: 11 s on 8 vCPUs (Intel Xeon).", "r²SCAN single point with force-theorem magnetic anisotropy, continued from the converged state, 2 runs (16 atoms, 192 k-points, spin-polarised): 15 min (1,536-point k-mesh for the non-self-consistent bands) and 31 min (5,184-point k-mesh for the non-self-consistent bands) on 8 vCPUs (Intel Xeon).", "Together these used 6.5 vCPU-hours."]}}